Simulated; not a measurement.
{"formula": "BaPd12Ge6", "space_group": "R-3m", "property": "electric field gradients and quadrupole couplings", "method": {"name": "r²SCAN", "program": "our DFT code", "known_error": "In our tests on 74 crystals, 83 quadrupole couplings of various elements lay typically 10% from the measured ones, and within 25% four times in five, though small ones can be far off."}, "notes": ["The gradients are for atoms at rest. Vzz is the tensor's principal value of largest size. A coupling is the size of eQVzz/h, for the isotope's tabulated quadrupole moment Q (Stone, IAEA, INDC(NDS)-0833, 2021). A site's number counts its element's sites in the structure's order."], "caution": "Some of these results are doubtful; see the notes after them.", "values": {"sites": {"Ba": {"Vzz_1e21_V_per_m2": -4.15, "asymmetry": 0.0, "Vzz_axis": "along c", "isotope": "137Ba", "quadrupole_coupling_size_MHz": 23.7, "highest_NQR_line_MHz": 11.8}, "Pd1": {"Vzz_1e21_V_per_m2": -1.88, "asymmetry": 0.95, "isotope": "105Pd", "quadrupole_coupling_size_MHz": 30.0, "highest_NQR_line_MHz": 7.99}, "Pd2": {"Vzz_1e21_V_per_m2": 4.78, "asymmetry": 0.74, "isotope": "105Pd", "quadrupole_coupling_size_MHz": 76.2, "highest_NQR_line_MHz": 21.1}, "Ge": {"Vzz_1e21_V_per_m2": 4.97, "asymmetry": 0.7, "isotope": "73Ge", "quadrupole_coupling_size_MHz": 23.6, "highest_NQR_line_MHz": 3.77}}}, "structure": {"cell": {"a": 11.465, "c": 8.711}, "sites": [["Ba", "3a", 0, 0, 0], ["Pd", "18g", 0.3733, 0, 0.5], ["Pd", "18h", 0.0907, 0.9093, 0.3528], ["Ge", "18h", 0.1448, 0.8552, 0.6102]], "relaxed_in": "r²SCAN", "starting_structure": "a calculated one from the Alexandria database"}, "ground_state": {"method": "r²SCAN", "program": "our DFT code", "energy_above_hull_meV_per_atom": 46, "magnetic_order": "none"}, "notes_on_the_results": {"notes": ["The gradient at Pd1 and Pd2 is what is left of large parts that cancel. In our repeats of gradients over 0.3 × 10²¹ V/m² that passed our other checks, our DFT code's and VASP's sizes differed by over a quarter at 3 of 36 sites of Pd and 12 of 55 of Pt.", "At Pd1, Pd2 and Ge, a coarser mesh of k-points may change the gradient by up to a quarter, or by 0.04 × 10²¹ V/m² where it is small.", "Where the asymmetry is near 1, Vzz's sign and axis say little."]}, "run_times": {"this_property": ["Our DFT code, r²SCAN single point with electric field gradients, 2 runs (19 atoms): 16 s (7×7×7 k-mesh) and 20 s (9×9×9 k-mesh) on 16 vCPUs."]}}